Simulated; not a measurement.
{"formula": "ZnInGeAs3", "space_group": "Cm", "property": "doping limits", "method": {"name": "r²SCAN+rVV10 supercells of the charged native defects, at one k-point, corrected for their size, and set against HSE06's band edges", "program": "VASP 6.6.1, with our DFT code for the band edges and the permittivity, and pydefect 0.10.1 for the correction", "known_error": "Where two crystals' limits differed by 0.75 eV or more, the one with the lower value had reached the higher measured carrier density in 26 of 26 p-type pairs, mostly against three oxides, and 36 of 47 n-type ones, and in wide gaps the limits can be too hopeful by 0.7 eV or more."}, "notes": ["A limit is the Fermi level at which the first of these native defects costs nothing, and says nothing of whether a dopant dissolves or is shallow."], "caution": "The crystal's structure or ground state is in some doubt; see the notes after the results.", "structure": {"cell": {"a": 13.531, "b": 4.082, "c": 5.804, "beta": 115.29}, "sites": [["Zn", "2a", 0, 0, 0], ["In", "2a", 0.3321, 0, 0.3172], ["Ge", "2a", 0.662, 0, 0.6373], ["As", "2a", 0.1545, 0, 0.8793], ["As", "2a", 0.5065, 0, 0.229], ["As", "2a", 0.8328, 0, 0.5982]], "relaxed_in": "r²SCAN+rVV10", "starting_structure": "a calculated one from the Alexandria database"}, "values": {"host_band_gap_eV": 0.3, "p_type_limit_above_valence_band_eV": -0.27, "n_type_limit_below_conduction_band_eV": -0.26, "growth_for_these_limits": "the best for each doping"}, "ground_state": {"method": "r²SCAN+rVV10", "program": "our DFT code", "energy_above_hull_meV_per_atom": 26, "magnetic_order": "none"}, "notes_on_the_results": {"notes": ["The limits are from vacancies of Zn, In, Ge and As; interstitial Zn, In, Ge and As; the antisites As on Zn, As on Ge, As on In, Zn on As, Ge on Zn, Ge on In, In on Zn, Zn on Ge, Zn on In, Ge on As, In on As and In on Ge. Net charges are in brackets, with any spin. With its electrons paired, each is taken at its usual charges, or, if it has none, at growing charges of both signs, up to one that is too great for it, and beyond 4 only as far as its ions' full charges lead. Unpaired electrons are tried where one of those states has a level for them. A listed state needn't be the defect's stable one anywhere in the gap, and at a high charge may include carriers that the host traps beside it. The supercell has 48 atoms, and its images lie 10.0 Å apart. There, at one mean-value k-point, away from Γ, VASP relaxed 116 defect structures with PBEsol, and then, with r²SCAN+rVV10, each defect's best at each charge that it held. A relaxation stops, often at its first step in the second functional, once it is predicted to gain under 4 meV more in the first or 8 meV in the second, and that gain is counted. One that runs out of steps may have up to 50 meV left. The size correction (after Kumagai and Oba) uses a static permittivity of 14.4 to 15.1 by axis, from our DFT code's perturbation theory with r²SCAN. That functional gives this crystal next to no gap, so the permittivity is a rough one, from a coarse k-mesh that avoids the points of high symmetry.", "Aligned by the mean electrostatic potential, HSE06's valence-band top lies 0.17 eV below r²SCAN+rVV10's, and its conduction-band bottom 0.14 eV above r²SCAN+rVV10's, whose gap is 0.00 eV with the supercell's settings. Since its bands meet or nearly do, r²SCAN+rVV10's edges needn't be the same states as HSE06's, so whatever rests on them is rough. The chemical potentials are bounded by the crystal's competing phases, calculated in our DFT code with r²SCAN+rVV10 at 0 K. Any lower form of its own formula is ignored. These energies put the crystal 26 meV per atom above its competing phases of other formulas, which is within the functional's error, so it is taken as level with them, which narrows the chemical potentials' range or fixes them.", "p-type limit: −0.27 eV, counted from the valence-band top into the gap, and so inside the band. Only with the Fermi level there would In on Zn (+) cost nothing. By HSE06's edges that is too near the edge to tell whether p-type doping is hindered. This is with chemical potentials, counted from the elements at 0 K, of −0.20 eV for Zn, −0.52 eV for In, −0.26 eV for Ge and −0.20 eV for As, in equilibrium with solid InAs from the Materials Project, solid ZnGeAs₂ from the Materials Project, solid Zn₃As₂ from the Materials Project and solid ZnAs₂ from the Materials Project.", "In that growth, with the Fermi level at the valence-band top, the formation energies, in the order in which the donors would pin it, are 0.27 eV for In on Zn (+), 0.30 eV for Ge on In (+), 0.82 eV for Ge on Zn (2+), 1.41 eV for As on In (2+), 0.73 eV for As on Ge (+), 1.49 eV for interstitial Zn (2+), 2.26 eV for As on Zn (3+), 3.11 eV for interstitial In (3+), 2.09 eV for As on Zn (2+, spin 1/2), 3.31 eV for the As vacancy (3+), 3.55 eV for interstitial As (3+), 3.68 eV for Zn on As (3+), 2.52 eV for interstitial Ge (2+), 1.44 eV for As on In (+, spin 1/2), 2.93 eV for Zn on As (2+, spin 1/2), 2.94 eV for interstitial In (2+, spin 1/2), 3.31 eV for interstitial As (2+, spin 1/2), 1.70 eV for Zn on As (+), 1.74 eV for Ge on Zn (+, spin 1/2), 1.93 eV for interstitial Zn (+, spin 1/2), 2.11 eV for the As vacancy (+), 2.27 eV for As on Zn (+), 2.64 eV for interstitial As (+), 3.08 eV for interstitial In (+) and 3.30 eV for interstitial Ge (+, spin 1/2). Where a defect costs more at a greater charge, by these energies it never takes that charge with the Fermi level in the gap. In on Zn (+) has 4 As at 2.57 to 2.61 Å, where Zn had 4 As at 2.42 to 2.47 Å.", "n-type limit: −0.26 eV, counted from the conduction-band bottom into the gap, and so inside the band. Only with the Fermi level there would Zn on In (−) cost nothing. By HSE06's edges that is too near the edge to tell whether n-type doping is hindered. This is with chemical potentials, counted from the elements at 0 K, of −0.69 eV for Zn, −0.66 eV for In, −0.05 eV for Ge and −0.07 eV for As, in equilibrium with solid InAs from the Materials Project, solid ZnGeAs₂ from the Materials Project, solid GeAs₂ from the Materials Project and solid GeAs from the Materials Project.", "In that growth, with the Fermi level at the conduction-band bottom, the formation energies, in the order in which the acceptors would pin it, are 0.26 eV for Zn on In (−), 0.32 eV for In on Ge (−), 0.96 eV for Zn on Ge (2−), 0.63 eV for Ge on As (−), 1.38 eV for the Zn vacancy (2−), 2.53 eV for the In vacancy (3−), 4.04 eV for the Ge vacancy (4−), 3.36 eV for the Ge vacancy (3−, spin 1/2), 3.54 eV for Zn on As (3−), 3.59 eV for the As vacancy (3−), 2.57 eV for the In vacancy (2−, spin 1/2), 2.61 eV for In on As (2−), 2.71 eV for the As vacancy (2−, spin 1/2), 1.41 eV for Zn on Ge (−, spin 1/2), 2.88 eV for Zn on As (2−, spin 1/2), 1.59 eV for the Zn vacancy (−, spin 1/2), 1.97 eV for Ge on In (−), 1.99 eV for the As vacancy (−), 6.29 eV for interstitial As (3−), 2.12 eV for In on As (−, spin 1/2), 2.23 eV for Zn on As (−), 4.73 eV for interstitial As (2−, spin 1/2) and 3.00 eV for interstitial As (−). Where a defect costs more at a greater charge, by these energies it never takes that charge with the Fermi level in the gap. Zn on In (−) has 4 As at 2.45 to 2.48 Å, where In had 4 As at 2.61 to 2.65 Å.", "The As vacancy (2+), interstitial Ge (4+), interstitial Ge (3+), Zn on As (5+) and Zn on As (4+) are left out, since each doesn't hold that charge here, and takes electrons from the valence band or from distant atoms. In on Zn (−), In on Ge (3−) and In on Ge (2−) are left out, since each doesn't hold that charge here, and gives electrons to the conduction band or to distant atoms. Whether a defect holds a charge was tested only in PBEsol or r²SCAN, so a state that is left out might be held with the Fermi level between r²SCAN's band edge and HSE06's. Both limits lie beyond r²SCAN's own band edges, so such a state could pin the Fermi level sooner. A hole or an electron in a wide orbital that is made of a band's own states is taken to move with that band's edge from r²SCAN to HSE06. The formation energies above include that change, which is 0.14 eV for interstitial Ge (+, spin 1/2), 0.33 eV for Zn on As (3+), 0.17 eV for Zn on As (2+, spin 1/2), 0.14 eV for Ge on Zn (+, spin 1/2), 0.17 eV for the In vacancy (2−, spin 1/2), 0.17 eV for Zn on Ge (−, spin 1/2) and 0.27 eV for Ge on In (−).", "The remaining notes are on the crystal's structure and ground state.", "The ground state's bands, in r²SCAN+rVV10, touch or overlap only slightly, and that functional can close a real gap."]}, "run_times": {"this_property": ["Our DFT code, r²SCAN single point, 2 runs (6 atoms): 9 s (64 k-points) and 33 s (576 k-points) on 4 vCPUs.", "Our DFT code, r²SCAN single point with band energies, 2 runs (6 atoms, 320 k-points): 16 s (bands at 414 k-points) and 26 s (bands at 1,353 k-points) on 16 vCPUs (AMD EPYC).", "Our DFT code, r²SCAN single point with band energies, 2 runs (6 atoms): 9 s (135 k-points, bands at 4 k-points) and 12 s (320 k-points, bands at 15 k-points) on 4 vCPUs (AMD EPYC).", "Our DFT code, HSE06 single point with band energies, 4 runs (6 atoms, 135 k-points): from 96 s (bands at 4 k-points) to 2.7 min (bands at 6 k-points) on 16 vCPUs (AMD EPYC), summing to 9.1 min.", "Our DFT code, r²SCAN DFPT permittivity and Born charges with their ground state (6 atoms, 72 k-points): 81 s on 16 vCPUs (AMD EPYC).", "Our DFT code, r²SCAN DFPT Γ-point phonons with their ground state (6 atoms, 72 k-points): 6.0 min on 16 vCPUs (AMD EPYC).", "pydefect, finite-size charge corrections, 165 runs: 2 to 3 s each on 4 vCPUs, summing to 5.6 min.", "Its runs, timed or not, include those on the perfect crystal, and any on an element, but not those behind its hull of competing phases."]}}